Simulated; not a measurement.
{"formula": "RbBa4Sb3O", "space_group": "I4/mcm", "property": "surface energy and band edges", "of": {"face": "(1 1 2)", "termination": "half a plane of Rb2O2, with Ba at 0.63 Å beneath it as cut"}, "method": {"name": "r²SCAN+rVV10 on a slab, with HSE06 for the band edges that are marked so", "program": "dft", "known_error": "In our tests on ten faces, ionisation energies were on average 0.4 eV off in HSE06 and 0.8 in r²SCAN, and up to 1.1 and 1.7 too low (MgO), and seven faces' affinities 0.3 and 0.4 eV off on average, and up to 0.9 and 1.2; the surface energy is untested."}, "notes": ["The band edges are the crystal's own, and leave out the face's states in the gap.", "The cut leaves half of one plane on each side, and a face that ends in a whole plane can have very different values.", "The slab is bare and stoichiometric. A learned potential (PET-OMat) chose its cut and starting positions, from which r²SCAN+rVV10 relaxed it, with its middle held. A reconstruction may have been missed.", "The values leave out spin–orbit coupling.", "The remaining notes are on the crystal's structure and ground state.", "Without spin–orbit coupling, a narrow gap in r²SCAN+rVV10 of a compound of Sb, Te, Hg or Tl can be too wide as well as too narrow."], "values": {"surface_energy_J_per_m2": 0.5, "ionisation_energy_eV": 2.33, "electron_affinity_eV": 1.17, "ionisation_energy_hse06_eV": 2.49, "electron_affinity_hse06_eV": 0.94, "gap_at_face_eV": 0.97, "filled_surface_states_above_valence_top_eV": 0.2, "tensile_surface_stress_averaged_over_directions_N_per_m": 0.5, "outer_atoms_move_out_from_slab_middle_A": {"Rb": -0.06, "O": -0.56}}, "structure": {"cell": {"a": 8.954, "c": 16.461}, "sites": [["Rb", "4c", 0, 0, 0], ["Ba", "16l", 0.1577, 0.6577, 0.1549], ["Sb", "4a", 0, 0, 0.25], ["Sb", "8h", 0.3863, 0.8863, 0], ["O", "4b", 0, 0.5, 0.25]], "relaxed_in": "r²SCAN+rVV10", "starting_structure": "a calculated one from the Materials Project", "slab": {"atoms": 72, "thickness_A": 20.1, "surface_cell": {"a": 10.38, "b": 12.66, "gamma": 90.0}}}, "ground_state": {"method": "r²SCAN+rVV10", "program": "dft", "energy_above_hull_meV_per_atom": 0, "magnetic_order": "none"}, "notes_on_the_results": {"notes": ["The cut breaks 6.1 Ba–Sb (3.54 to 3.72 Å), 4.6 Rb–Sb (3.61 to 4.12 Å) and 1.5 Ba–O (2.54 Å) bonds per nm², besides 6.1 Rb–Ba (4.23 Å) contacts, for the two new faces together."]}, "run_times": {"this_property": ["The learned potential PET-OMat, first guess at the structure, which DFT may not use (18 atoms): 6 s on 4 vCPUs (Intel Xeon).", "The learned potential PET-OMat, screening and relaxations of candidate slabs, 3 runs (at most 128 atoms): from 89 s (1 face) to 6.5 min (13 faces) on 16 vCPUs (AMD EPYC), summing to 9.8 min.", "r²SCAN+rVV10 relaxation in a fixed cell (54 atoms, 2 k-points, cell with vacuum, 5 steps): 55 s on 4 vCPUs (AMD EPYC 9R45).", "r²SCAN+rVV10 relaxation in a fixed cell, 6 runs (cell with vacuum): from 55 s (54 atoms, 4 k-points, 6 steps) to 5.9 min (108 atoms, 12 k-points, 4 steps) on 16 vCPUs, summing to 15 min.", "r²SCAN+rVV10 single point (54 atoms, 8 k-points, cell with vacuum): 4 s on one H100 GPU.", "r²SCAN+rVV10 single point, 3 runs (18 atoms): from 18 s (64 k-points) to 32 s (63 k-points) on 4 vCPUs, summing to 82 s.", "r²SCAN+rVV10 single point, 12 runs: from 16 s (54 atoms, 2 k-points, cell with vacuum) to 7.2 min (108 atoms, 24 k-points, cell with vacuum) on 16 vCPUs, summing to 27 min.", "r²SCAN+rVV10 single point with band energies, 2 runs (cell with vacuum): 3.4 min (72 atoms, 9 k-points, bands at 12 k-points) and 4.2 min (90 atoms, 8 k-points, bands at 14 k-points) on 16 vCPUs (AMD EPYC).", "r²SCAN+rVV10 single point with band energies, 2 runs (18 atoms, bands at 1 k-point): 16 s (16 k-points) and 17 s (3×3×3 k-mesh) on 4 vCPUs (AMD EPYC).", "HSE06 single point with band energies (18 atoms, 3×3×3 k-mesh, bands at 2 k-points): 24 s on 32 vCPUs (AMD EPYC).", "HSE06 single point, 3 runs (cell with vacuum): from 2.0 min (54 atoms, 2 k-points) to 9.6 min (72 atoms, 4 k-points) on 16 vCPUs (AMD EPYC), summing to 17 min.", "Together these used 21 vCPU-hours and 4 s of an H100.", "These runs were for 4 cuts of its faces together."]}}